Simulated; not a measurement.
{"compound": "La2(C5H4Me)4(OiPr)2", "formula": "C30H42La2O2", "g_per_mol": 712.5, "ligands_with_charges_guessed_from_their_bond_lengths": {"C5H4Me": "Cc1cc[cH-]c1, bound by 5 C in the start", "OiPr": "CC(C)[O-], bound by 1 O to 2 metal atoms in the start"}, "crystal": "This packing is hypothetical. The start is the measured structure of Y2(C5H4Me)4(OiPr)2 (at 298 K, Li et al., 2000, doi:10.1107/S0108270100004133; COD 2011183), with its Y replaced by La. A real crystal of the compound, if there is one, may pack or join in another way, which would probably make it less volatile. As it's used here, it's in P2_1/c and is made of molecules, with 2 C30H42La2O2 in a primitive cell.", "method": "Plane-wave PAW DFT in VASP 6.6.1, at 520 eV, without spin–orbit coupling. rev-vdW-DF2 relaxed the crystal, with its cell and in its starting symmetry unless a mode at Γ proved clearly unstable, and the free molecule. r²SCAN-D4, r²SCAN+rVV10 and, in all but the dearest crystals, PBE0-D4 are single points on those structures. The compound is taken to stay this crystal and to evaporate whole: melting, other crystal forms, the loss of a ligand and decomposition weren't calculated, so a value doesn't show that it can be sublimed. Each molecule is in a cube that keeps it over 9 Å from its images, with a dipole correction. The crystal's k-mesh is 2×2×2 for its energies, in a primitive cell of 9.8×12.4×12.6 Å, and repeats over at least 10.5 Å for its relaxation. PBE0's exact exchange is cut off at 7 Å in both phases. No other size of molecule was tried in the vapour. Its vibrations weren't calculated, so it has no vapour pressure, and the crystal's stability is untested.", "known_errors": ["In a check against measurements, rev-vdW-DF2 met our marks for enthalpies and temperatures, but missed our mark for changes between like compounds. They're mostly halides, carbonyls, cyclopentadienyls and β-diketonates, with no amide or alkoxide. Some vibrations, single points and gases' shapes were redone after its first scores.", "On 69 measured crystals the enthalpy's mean error was 13% in rev-vdW-DF2, 13% in r²SCAN-D4, 19% in r²SCAN+rVV10 and 11% in PBE0-D4, with biases of +8%, +3%, +17% and +3%. Part of that is the measurements', as two of one compound differ by 13% on average, in the 39 that have several. In rev-vdW-DF2 the change between 92 like pairs was off by 14 kJ/mol (81% of its mean size), with the right sign in 40 of the 53 changes of 10 kJ/mol or more.", "On 29, the kelvins at which a measured pressure is reached were off by 8%, 12%, 8% and 12%, in that order of methods, and the pressures by a mean 1.0, 1.6, 1.0 and 1.7 powers of ten. For the 16 metal-organics, hypothetical packings included, log10 of the calculated pressure over the measured one averaged +1.2, +1.9, +0.1 and +2.4, and 9 M(acac)3's entropies of sublimation were 12 to 20% too high, which r²SCAN+rVV10's high enthalpies offset.", "Hypothetical packings were off by 24% in 25 enthalpies and 15% in 6 temperatures, in rev-vdW-DF2. The worst temperature, ZrBr4's, was off by -44%.", "A second DFT program, our DFT code, repeated 44 early crystals' static energies on the same structures. It differed by a mean 1.5% in r²SCAN+rVV10, but was always lower in rev-vdW-DF2: by 4 to 7% for compounds with carbon, and by up to 18% for halides.", "In small crystals, 680 eV (six tested) or finer grids (five) moved the static energies by 0.6% at most. Another 3 Å on the least vacuum and the mesh's least repeat (eleven) moved them by up to 0.3%, or 2% in SbI3. A larger cell for the vibrations moved six crystals' entropies by up to 1.6%, and their lowest optical modes by up to 7%, but in 39 whose first cell had forces of over 0.04 eV/Å it moved the entropy by up to 6%, and in 17 of those a low mode by 10 to 58%. ", "For a random 30 early molecules of over 35 atoms, a longer search of the gas's shapes, from another seed, gained at most 0.6 kJ/mol (0.3% of the static energy). "], "spin": {"net_unpaired_electrons": "0", "about": "No other spin of the crystal's own molecule was calculated. The monomer's spin was chosen separately."}, "sublimation": [{"change": "La2(C5H4Me)4(OiPr)2, crystal → La2(C5H4Me)4(OiPr)2, gas", "static_energy_kJ_per_mol": {"rev-vdW-DF2": 173.2, "r²SCAN-D4": 152.1, "r²SCAN+rVV10": 176.1, "PBE0-D4": 151.9, "range": "24.2 kJ/mol, 15% of their mean size"}, "enthalpy_at_298_K_kJ_per_mol_guessed_as_2RT_less": {"rev-vdW-DF2": 168.3, "r²SCAN-D4": 147.2, "r²SCAN+rVV10": 171.1, "PBE0-D4": 146.9, "range": "24.2 kJ/mol, 15% of their mean size"}}, {"change": "1/2 La2(C5H4Me)4(OiPr)2, crystal → LaC15H21O (the monomer), gas", "static_energy_kJ_per_mol": {"rev-vdW-DF2": 194.7, "r²SCAN-D4": 184.5, "r²SCAN+rVV10": 201.0, "PBE0-D4": 183.9, "range": "17.1 kJ/mol, 9% of their mean size"}, "enthalpy_at_298_K_kJ_per_mol_guessed_as_2RT_less": {"rev-vdW-DF2": 189.8, "r²SCAN-D4": 179.6, "r²SCAN+rVV10": 196.0, "PBE0-D4": 179.0, "range": "17.0 kJ/mol, 9% of their mean size"}}], "parts_of_the_first_static_energy_kJ_per_mol": {"parting_the_rigid_molecules_in_rev-vdW-DF2": 178.7, "their_relaxing_in_the_gas_in_rev-vdW-DF2": -5.4, "the_D4_term_of_r²SCAN-D4": 95.7, "the_D4_term_of_PBE0-D4": 151.5}, "in_rev-vdW-DF2": {"mean_bonds_Å": {"relaxed_crystal": {"La–O": 2.37, "La–C": 2.832, "La to La (bridged, and perhaps no bond)": 3.786}, "gas": {"La–O": 2.39, "La–C": 2.832, "La to La (bridged, and perhaps no bond)": 3.789}}, "crystal": {"density_g_per_cm3": 1.566, "short_contacts_between_molecules_Å": {"C···H": 2.56, "H···H": 2.18, "C···C": 3.57}, "space_group": "P2_1/c", "hall_symbol": "-P 2ybc", "cell_Å_and_degrees": [9.802, 12.558, 14.671, 90.0, 123.184, 90.0], "fractional_sites": "La 0.3329 0.9749 0.3525; O 0.6077 0.9292 0.4930; C 0.6787 0.7427 0.5000; C 0.8132 0.8861 0.4548; C 0.8792 0.9611 0.2150; C 0.3652 0.9427 0.1095; C 0.6582 0.8506 0.4466; C 0.2154 0.7627 0.2952; C 0.2330 0.7801 0.3967; C 0.3794 0.1723 0.2793; C 0.2089 0.1537 0.2126; C 0.0847 0.8275 0.2162; C 0.1141 0.8558 0.3803; C 0.4579 0.0964 0.2513; C 0.1829 0.0668 0.1429; C 0.0212 0.8855 0.2684; C 0.3365 0.0303 0.1667; H 0.5631 0.7156 0.4880; H 0.7194 0.6827 0.4652; H 0.7708 0.7491 0.5881; H 0.7969 0.9651 0.4173; H 0.9142 0.8911 0.5414; H 0.8466 0.8285 0.4137; H 0.7660 0.9218 0.1972; H 0.8558 0.9916 0.1373; H 0.8986 0.0307 0.2668; H 0.3787 0.9745 0.0445; H 0.2631 0.8856 0.0709; H 0.4778 0.8980 0.1659; H 0.5606 0.8421 0.3574; H 0.2897 0.7095 0.2807; H 0.3223 0.7427 0.4740; H 0.4396 0.2323 0.3430; H 0.1142 0.1983 0.2137; H 0.0396 0.8319 0.1299; H 0.0969 0.8864 0.4428; H 0.5891 0.0891 0.2884; H 0.0647 0.0327 0.0820"}, "gas": {"La2(C5H4Me)4(OiPr)2": {"search": "The learned potential OrbMol-v2 relaxed 48 shaken starts, with any groups turned, and no other isomer tried. DFT relaxed the shape that it has in the crystal's start, and the potential's lowest. The first ended lower, by 1.7 kJ/mol. One ring was then turned halfway to its next atom and it was relaxed again, which gained under 0.3 kJ/mol, if anything.", "ligand_atoms_at_bonding_distance": "La has 10 C and 2 O (×2)", "dipole_D": 0.0, "structure_Å": "La 0.003 -1.485 -1.177; La -0.003 1.485 1.177; O -0.886 0.753 -0.879; O 0.886 -0.753 0.879; C -1.039 2.156 -2.855; C -3.111 1.294 -1.684; C 1.039 -2.156 2.855; C 3.111 -1.294 1.684; C 2.539 -4.062 -2.284; C -3.105 -2.577 -3.035; C -2.539 4.062 2.284; C 3.105 2.577 3.035; C -1.656 1.017 -2.050; C 1.656 -1.017 2.050; C 1.117 -0.881 -3.709; C 2.053 -0.362 -2.780; C -1.671 -3.152 0.397; C -0.884 -4.044 -0.375; C -1.117 0.881 3.709; C -2.053 0.362 2.780; C 0.884 4.044 0.375; C 1.671 3.152 -0.397; C 1.158 -2.298 -3.626; C 2.669 -1.461 -2.127; C -2.560 -2.484 -0.482; C -1.297 -3.928 -1.729; C -1.158 2.298 3.626; C -2.669 1.461 2.127; C 1.297 3.928 1.729; C 2.560 2.484 0.482; C 2.121 -2.665 -2.647; C -2.335 -2.962 -1.803; C -2.121 2.665 2.647; C 2.335 2.962 1.803; H 0.006 1.930 -3.112; H -1.600 2.328 -3.787; H -1.058 3.084 -2.260; H -3.527 0.470 -1.087; H -3.175 2.220 -1.090; H -3.728 1.420 -2.588; H -0.006 -1.930 3.112; H 1.600 -2.328 3.787; H 1.058 -3.084 2.260; H 3.527 -0.470 1.087; H 3.175 -2.220 1.090; H 3.728 -1.420 2.588; H 3.391 -4.395 -2.902; H 1.724 -4.785 -2.438; H 2.861 -4.134 -1.232; H -3.908 -3.305 -3.246; H -2.463 -2.542 -3.931; H -3.587 -1.593 -2.923; H -3.391 4.395 2.902; H -1.724 4.785 2.438; H -2.861 4.134 1.232; H 3.908 3.305 3.246; H 2.463 2.542 3.931; H 3.587 1.593 2.923; H -1.645 0.102 -2.705; H 1.645 -0.102 2.705; H 0.490 -0.298 -4.384; H 2.269 0.691 -2.599; H -1.604 -3.007 1.474; H -0.112 -4.715 0.004; H -0.490 0.298 4.384; H -2.269 -0.691 2.599; H 0.112 4.715 -0.004; H 1.604 3.007 -1.474; H 0.570 -2.992 -4.227; H 3.446 -1.398 -1.366; H -3.307 -1.744 -0.193; H -0.902 -4.497 -2.571; H -0.570 2.992 4.227; H -3.446 1.398 1.366; H 0.902 4.497 2.571; H 3.307 1.744 0.193"}, "LaC15H21O (the monomer)": {"search": "The learned potential OrbMol-v2 relaxed 40 shaken starts, with its groups turned and its ligands swung about the metal. DFT relaxed the shape that it has in the crystal's start, and the potential's lowest. They ended within 0.3 kJ/mol. One ring was then turned halfway to its next atom and it was relaxed again, which gained under 0.3 kJ/mol, if anything.", "net_unpaired_electrons": 0, "ligand_atoms_at_bonding_distance": "La has 10 C and 1 O", "dipole_D": 1.12, "structure_Å": "La -0.085 0.159 0.043; O 1.065 -0.838 1.549; C 2.825 -2.476 1.714; C 2.589 -0.604 3.400; C -1.400 -3.272 0.939; C -1.346 2.807 -2.493; C 1.856 -1.568 2.470; C -2.612 -0.359 -1.122; C -1.676 -0.941 -2.008; C 1.935 1.857 -0.909; C 1.335 2.588 0.142; C -2.604 -1.123 0.079; C -1.095 -2.063 -1.352; C 1.006 1.799 -1.987; C 0.036 2.980 -0.289; C -1.678 -2.189 -0.063; C -0.165 2.513 -1.615; H 2.273 -3.155 1.046; H 3.427 -3.084 2.407; H 3.509 -1.866 1.101; H 1.871 0.041 3.927; H 3.267 0.038 2.816; H 3.183 -1.149 4.151; H -2.111 -4.109 0.827; H -1.488 -2.904 1.973; H -0.386 -3.683 0.817; H -1.170 3.714 -3.097; H -2.258 2.984 -1.903; H -1.553 1.985 -3.195; H 1.182 -2.206 3.080; H -3.235 0.511 -1.327; H -1.448 -0.601 -3.018; H 2.932 1.416 -0.895; H 1.786 2.808 1.109; H -3.237 -0.949 0.952; H -0.353 -2.741 -1.777; H 1.180 1.333 -2.958; H -0.671 3.589 0.277"}}}, "run_times": ["r²SCAN single point on a molecule, to choose its spin, in VASP (76 atoms): 111 s on 32 vCPUs (AMD EPYC).", "rev-vdW-DF2 relaxation of a crystal and its cell in VASP (152 atoms): 3,296 s on 16 vCPUs (AMD EPYC).", "single points on a crystal, up to r²SCAN+rVV10, in VASP (152 atoms): 1,319 s on 16 vCPUs (AMD EPYC).", "single points on a crystal, up to PBE0, in VASP (152 atoms): 4,083 s on 32 vCPUs (Intel Xeon).", "rev-vdW-DF2 single point on a molecule in its crystal's shape, in VASP (76 atoms): 140 s on 32 vCPUs (AMD EPYC).", "a search of a molecule's shapes, with the learned potential OrbMol-v2, 3 runs (38 to 76 atoms): 203 to 955 s each on 8 vCPUs (AMD EPYC, Intel Xeon).", "rev-vdW-DF2 relaxation of a molecule in VASP, 3 runs (76 atoms): 2,053 to 4,491 s each on 32 vCPUs (AMD EPYC, Intel Xeon).", "single points on a molecule, up to r²SCAN+rVV10, in VASP (76 atoms): 941 s on 32 vCPUs (AMD EPYC).", "single points on a molecule, up to PBE0, in VASP (76 atoms): 1,234 s on 32 vCPUs (AMD EPYC).", "r²SCAN single point on a molecule, to choose its spin, in VASP (38 atoms): 99 s on 16 vCPUs (AMD EPYC).", "rev-vdW-DF2 relaxation of a molecule in VASP, 3 runs (38 atoms): 1,198 to 2,145 s each on 16 vCPUs (AMD EPYC).", "single points on a molecule, up to r²SCAN+rVV10, in VASP (38 atoms): 453 s on 16 vCPUs (AMD EPYC).", "single points on a molecule, up to PBE0, in VASP (38 atoms): 365 s on 16 vCPUs (AMD EPYC)."]}